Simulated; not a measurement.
{"formula": "NaYbAsS4", "space_group": "Ama2", "property": "orbital make-up of the electronic states", "method": {"name": "r²SCAN, with Löwdin's projections of the states", "program": "our DFT code", "known_error": "In our tests on 61 crystals, our DFT code and VASP agreed within 0.05 eV on a centre and 1 point on a share nine times in ten, but another choice of orbitals often changes a share by 10 to 60% of itself, and typically moves a centre by 0.1 eV, or by 0.3 for an early metal's d and 0.7 for a metal's p."}, "notes": ["Our DFT code projects the states on free atoms' orbitals, made orthogonal by Löwdin's method, and our own script averages over energy, so counts and shares are approximate.", "A shell's centre is the mean energy of the middle 80% of its filled states, over all its element's atoms, and its marks are the means around their 10% and 90% points. Its count includes its share of the bonds, so a formally empty shell has one too.", "Energies are from the valence-band top, and states are counted down to −12 eV, or −17 for Yb 5d, As 4s, As 4p and S 3p. A shell may have gaps between its marks, so its centre is a mean and needn't be a level. Weight in a distant band can pull a mark far out, and the centre too.", "The shares of the highest filled and the lowest empty state are means over any states that are degenerate with them. Those within 0.3 eV can differ, since a flatter band nearby can outweigh that state.", "The rest of the states lies in shells that aren't named, such as most elements' outer s, or in no orbital, as between the atoms. Most metals' empty p shells aren't projected on, so their neighbours' counts and shares take in part of that weight.", "The d shell of Yb is wide enough to take in part of the neighbours' states, so its weight in the filled states can be too high.", "These states are calculated without spin–orbit coupling, which would split Yb 4f, and could mix or swap the make-up of the band edges.", "The remaining notes are on the crystal's structure and ground state.", "r²SCAN binds trivalent Yb too weakly, by about 0.6 eV for each Yb atom beyond its usual error, and divalent YbCl₂ by 0.4, in our tests against measurement.", "r²SCAN puts ytterbium's filled 4f states too high, so the real gap may be much wider than r²SCAN's."], "values": {"filled_shells": {"Yb 5d": {"electrons_per_atom": 1.5, "centre_eV": null, "lower_mark_eV": null, "upper_mark_eV": -2.7}, "Yb 4f": {"electrons_per_atom": 13.8, "centre_eV": -0.08, "lower_mark_eV": -0.2, "upper_mark_eV": 0.0}, "As 4s": {"electrons_per_atom": 1.4, "centre_eV": -13.81, "lower_mark_eV": -16.9, "upper_mark_eV": -7.7}, "As 4p": {"electrons_per_atom": 2.7, "centre_eV": null, "lower_mark_eV": null, "upper_mark_eV": -5.0}, "S 3p": {"electrons_per_atom": 4.6, "centre_eV": -3.86, "lower_mark_eV": -6.8, "upper_mark_eV": -2.4}}, "shares_within_0.3_eV_of_the_valence_band_top_percent": {"Yb 4f": 98, "S 3p": 1}, "shares_within_0.3_eV_of_the_conduction_band_bottom_percent": {"S 3p": 40, "Yb 4f": 32, "As 4s": 18, "Yb 5d": 6, "As 4p": 1, "the rest": 4}, "shares_of_the_highest_filled_state_percent": {"Yb 4f": 99, "S 3p": 1}, "shares_of_the_lowest_empty_state_percent": {"Yb 4f": 64, "S 3p": 20, "As 4s": 10, "Yb 5d": 3, "As 4p": 1, "the rest": 2}}, "structure": {"cell": {"a": 9.519, "b": 9.735, "c": 6.87}, "sites": [["Na", "4b", 0.25, 0.1855, 0], ["Yb", "4a", 0, 0, 0.4423], ["As", "4b", 0.25, 0.2784, 0.4819], ["S", "4b", 0.25, 0.0766, 0.6303], ["S", "4b", 0.25, 0.4349, 0.7185], ["S", "8c", 0.0604, 0.2781, 0.302]], "relaxed_in": "r²SCAN", "starting_structure": "a guess, made by putting other elements into another crystal's structure, and relaxing or resizing it with learned potentials"}, "ground_state": {"method": "r²SCAN", "program": "our DFT code", "energy_above_hull_meV_per_atom": 91, "magnetic_order": "none"}, "notes_on_the_results": {"notes": ["Part of Yb 5d lies far down, among the s bands, which pull its lower mark down to −15.0 eV, and can pull its centre too, which comes out at −6.79 eV, so neither is given as a value.", "Part of As 4p lies far down, among the s bands, which pull its lower mark down to −14.2 eV, and can pull its centre too, which comes out at −8.21 eV, so neither is given as a value.", "The remaining notes are on the crystal's structure and ground state.", "Spin–orbit coupling takes the ground state's density of states at the Fermi level from 0.00 to 1.63 per eV per atom."]}, "run_times": {"this_property": ["Our DFT code, r²SCAN single point with density of states (14 atoms, 196 k-points, 600-point k-mesh for the density of states): 95 s on 16 vCPUs (Intel Xeon)."]}}